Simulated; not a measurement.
{"formula": "InP2S6", "space_group": "R3", "property": "band gap", "method": {"name": "HSE06, without phonons or spin–orbit coupling", "program": "dft", "known_error": "In our tests HSE06 and r²SCAN disagreed on which magnets are half-metals, as on Co₂MnSi and Co₂FeSi, and we have no test of one spin's gap against measurement."}, "notes": ["HSE06 exaggerates a metal's splitting of the spins, and can make a half-metal of one that really has no such gap, or no moments.", "The calculation keeps the crystal's symmetry, so it could miss a gap that needs orbitals or charges to order, or atoms to pair."], "caution": "The crystal's structure or ground state is in some doubt; see the notes after the results.", "values": {"band_gap_eV": 0.0, "gap_of_one_spin_eV": 3.2}, "structure": {"cell": {"a": 6.021, "c": 19.499}, "sites": [["In", "3a", 0, 0, 0], ["P", "3a", 0, 0, 0.2743], ["P", "3a", 0, 0, 0.391], ["S", "9b", 0.0094, 0.3453, 0.0851], ["S", "9b", 0.0111, 0.6677, 0.9136]], "relaxed_in": "r²SCAN+rVV10", "starting_structure": "a calculated one from the Alexandria database"}, "ground_state": {"method": "r²SCAN+rVV10", "program": "dft", "energy_above_hull_meV_per_atom": 91, "band_gap_eV": 0.0, "magnetic_order": "ferromagnetic", "kind_of_order_is_decided_in_this_method": false}, "notes_on_the_results": {"notes": ["It is a half-metal in HSE06: the majority spin has a gap of 3.20 eV, with the Fermi level about 0.3 eV above the gap's lower edge.", "In r²SCAN+rVV10 it isn't a half-metal.", "The remaining notes are on the crystal's structure and ground state.", "The magnetic order is undecided, since the lowest states are too close to rank with confidence. DFT often gives a metal weak moments that the real one lacks, so this one's may not be real."]}, "run_times": {"this_property": ["HSE06 single point with band energies (9 atoms, 81 k-points, bands at 8 k-points, spin-polarised): 62 s on 16 vCPUs (AMD EPYC)."]}}